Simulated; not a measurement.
{"formula": "WCo2Ni6", "space_group": "C2/m", "property": "Bader charges", "method": {"name": "r²SCAN, with Bader's analysis of the density", "program": "our DFT code", "known_error": "In our tests on over 100 crystals, our DFT code's and VASP's mean charges of an element differed by 0.01 e in the median, and by about 0.3 e at most, in perchlorates, where our DFT code's match a calculation with all the electrons."}, "notes": ["A Bader charge is not an oxidation state: in a salt it's usually smaller, and in an alloy it also counts how the atoms share the space.", "Our own script averages the atoms' charges, and gives any maximum of the density on a bond between two like atoms of a non-metal or metalloid to those atoms.", "Electrons between the atoms, as in an electride, count as an atom's unless the density has a maximum there.", "The values leave out spin–orbit coupling.", "The remaining notes are on the crystal's structure and ground state.", "r²SCAN puts the magnetic metals Cr, Fe and Co too low in energy beside many of their compounds, so one that has been made can seem unstable, most of all where that element is among its competing phases.", "r²SCAN can give a metal moments that are too large, or that the real one lacks, and can choose the wrong order."], "structure": {"cell": {"a": 10.706, "b": 3.517, "c": 5.568, "beta": 108.66}, "sites": [["W", "2a", 0, 0, 0], ["Co", "4i", 0.444, 0, 0.6588], ["Ni", "4i", 0.1124, 0, 0.6674], ["Ni", "4i", 0.2239, 0, 0.3366], ["Ni", "4i", 0.3325, 0, 0.9965]], "relaxed_in": "r²SCAN", "starting_structure": "a calculated one from the Alexandria database"}, "values": {"mean_charges_e": {"W": 0.8, "Co": 0.01, "Ni": -0.14}, "mean_basin_volumes_Å3": {"W": 13.2, "Co": 10.6, "Ni": 10.8}}, "ground_state": {"method": "r²SCAN", "program": "our DFT code", "energy_above_hull_meV_per_atom": 95, "magnetic_order": "ferromagnetic"}, "run_times": {"this_property": ["Our DFT code, r²SCAN single point with Bader charges (9 atoms, 900 k-points, spin-polarised): 59 s on 16 vCPUs (AMD EPYC)."]}}